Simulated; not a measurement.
{"formula": "MnTiSe3", "space_group": "P2_1/m", "property": "band gap", "method": {"name": "HSE06, without phonons or spin–orbit coupling", "program": "dft", "known_error": "In our tests on 44 magnetic insulators of 3d metals, HSE06 missed the measured gap, mostly an edge of absorption, by 0.7 eV on average, and was usually too wide."}, "notes": ["Whether the gap is direct is judged in the zone of the magnetic cell, which is twice as large as the crystal's primitive cell and folds its bands.", "HSE06 can hold up moments and open a false gap in a compound that is really a metal, as many with one d electron or a mixed valence are.", "The remaining notes are on the crystal's structure and ground state.", "r²SCAN+rVV10 can choose the wrong magnetic order, or give one to a crystal that really has none."], "values": {"band_gap_eV": 0.94, "gap_type": "direct", "least_direct_gap_eV": 0.94}, "structure": {"cell": {"a": 6.441, "b": 3.667, "c": 9.453, "beta": 102.85}, "sites": [["Mn", "2e", 0.1368, 0.25, 0.1823], ["Ti", "2e", 0.3275, 0.25, 0.8036], ["Se", "2e", 0.5278, 0.25, 0.3259], ["Se", "2e", 0.7385, 0.25, 0.0038], ["Se", "2e", 0.9754, 0.25, 0.661]], "relaxed_in": "r²SCAN+rVV10", "starting_structure": "a calculated one from the Alexandria database"}, "ground_state": {"method": "r²SCAN+rVV10", "program": "dft", "energy_above_hull_meV_per_atom": 84, "band_gap_eV": 0.33, "magnetic_order": "antiferromagnetic"}, "run_times": {"this_property": ["HSE06 single point with band energies (20 atoms, 18 k-points, bands at 7 k-points, spin-polarised): 82 s on 16 vCPUs (AMD EPYC).", "PBEsol+U single point (20 atoms, 6 k-points, spin-polarised): 8 s on 4 vCPUs (AMD EPYC).", "HSE06 single point (20 atoms, 18 k-points, spin-polarised): 36 s on 16 vCPUs (AMD EPYC).", "Together these used 32 vCPU-minutes."]}}